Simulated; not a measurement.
{"formula": "TlInZrCl6", "space_group": "P-31c", "property": "relaxed structure and formation energy", "method": {"name": "r²SCAN+rVV10", "program": "our DFT code"}, "notes": ["A learned potential took the relaxation's first steps, and DFT finished it. No distortion of lower symmetry was looked for, except any that an order of spins or orbitals brings, so the crystal may be unstable against one.", "The values with spin–orbit coupling rest on a further run, with no atom moved. All the others leave it out. In our tests on six compounds, our DFT code and VASP differed by 0.01 eV per atom on average in the coupling's effect on the formation energy.", "The hull is built from a list of measured and predicted phases of these elements, in the same method. Most of those were relaxed by a learned potential and then loosely by DFT, which in a few left the potential's cell as it was.", "In our tests the cohesive energies of 22 transition metals missed by 0.4 eV per atom on average, and a compound carries its elements' errors in proportion.", "Without spin–orbit coupling, which lowers free atoms of Tl, Pb, Bi and Po, the cohesive energy is too high.", "Our list of phases has no other structure of this formula, so none was compared.", "The gap of a halide in r²SCAN+rVV10 is typically 25 to 35% too narrow, by our tests."], "structure": {"cell": {"a": 7.562, "c": 11.397}, "sites": [["Tl", "2b", 0, 0, 0], ["In", "2c", "1/3", "2/3", 0.25], ["Zr", "2d", "2/3", "1/3", 0.25], ["Cl", "12i", 0.0629, 0.3991, 0.6261]], "relaxed_in": "r²SCAN+rVV10", "before_relaxation": {"source": "a calculated one from the Alexandria database", "space_group": "P-31c", "cell": {"a": 7.604, "c": 12.499}, "sites": [["Tl", "2b", 0, 0, 0], ["In", "2c", "1/3", "2/3", 0.25], ["Zr", "2d", "2/3", "1/3", 0.25], ["Cl", "12i", 0.0638, 0.3983, 0.6351]]}}, "values": {"formation_energy_eV_per_atom": -1.703, "energy_above_hull_meV_per_atom": 58, "cohesive_energy_eV_per_atom": 3.8, "band_gap_eV": 2.72, "gap_is_direct": false, "least_direct_gap_eV": 2.78, "density_g_per_cm3": 3.67, "volume_Å3_per_atom": 31.35, "magnetic_order": "none", "formation_energy_with_spin_orbit_eV_per_atom": -1.68, "band_gap_with_spin_orbit_eV": 2.69, "least_direct_gap_with_spin_orbit_eV": 2.74, "dimensions_of_bonding": 3, "is_polar": false, "nearest_neighbours_Å": {"Zr–Cl": 2.48, "In–Cl": 3.12, "Tl–Cl": 3.16}, "neighbours": {"Tl": "6 Cl at 3.16 Å [TlCl₆ octahedron, angles 79 to 101°]", "In": "6 Cl at 3.12 Å", "Zr": "6 Cl at 2.48 Å [ZrCl₆ octahedron]", "Cl": "1 Zr at 2.48 Å, 1 In at 3.12 Å and 1 Tl at 3.16 Å"}, "lowest_mixture_of_other_formulas": [{"formula": "In2ZrCl6", "space_group": "P4/mnc", "share_of_atoms": 0.5, "formation_energy_eV_per_atom": -1.697, "structure_is_by_analogy": true}, {"formula": "Tl2ZrCl6", "space_group": "P2_1/c", "share_of_atoms": 0.5, "formation_energy_eV_per_atom": -1.823, "structure_is_from": "Alexandria"}], "energy_above_that_mixture_meV_per_atom": 58}, "notes_on_the_results": {"notes": ["Through its 6 Cl, Tl shares corners with 6 In and 6 Zr. Through its 6 Cl, In shares edges with 3 Zr, and corners with 6 Tl. Through its 6 Cl, Zr shares edges with 3 In, and corners with 6 Tl.", "The formation energy is relative to hcp Tl, fcc In, ω-Zr (lower in r²SCAN+rVV10 than its usual form) and Cl₂ molecules.", "No moments survive from a start with parallel spins.", "The band gap is indirect, from M to a point near k = (0.34, −0.17, 0.06). At their nearest, the two edges' k-points lie 0.28 Å⁻¹ apart. The least direct gap lies at a point near k = (0.33, 0, 0). Here k is in the reciprocal axes of the conventional cell."], "on_the_method": {"known_error": "On compounds with a large volume per atom in our tests, it missed measured formation enthalpies by 0.06 eV per atom and volumes by 1.7% on average. Its competing phases and elements may have used any of our builds. Put on one zero, their energies agreed within 0.13 meV per atom in nine of ten, but about one magnetic run in fifty ended in another state."}}, "run_times": {"relaxation_and_ground_state": ["The learned potential PET-MAD, first guess at the structure, which DFT may not use (18 atoms): 20 s on 4 vCPUs (AMD EPYC).", "Our DFT code, r²SCAN+rVV10 single point, 2 runs (18 atoms, 18 k-points): 16 s and 26 s (spin-polarised) on 4 vCPUs (Intel Xeon).", "Our DFT code, r²SCAN+rVV10 relaxation, 2 runs (18 atoms): 11 s (18 k-points, 7 steps) and 13 s (81 k-points, 2 steps) on 16 vCPUs (Intel Xeon).", "Our DFT code, r²SCAN+rVV10 single point with band energies, 2 runs (18 atoms, 18 k-points): 8 s (bands at 25 k-points) and 15 s (bands at 40 k-points) on 16 vCPUs (Intel Xeon).", "Our DFT code, r²SCAN+rVV10+SOC single point with band energies (18 atoms, 18 k-points, bands at 11 k-points): 25 s on 16 vCPUs (Intel Xeon).", "Together these used 23 vCPU-minutes."]}}